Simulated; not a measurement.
{"series": "A molecule breaks one of a surface atom's bonds (the etchant: HX; the proton's relay: none; the surface: Ge(111), with one H on each top Ge atom; the site: 1; the bond: to *Ge (a back bond); the atom's end groups: X₃; the atom's bonds to the solid: 1; the added atom: Ge)", "what_changes": "the halogen X", "about": "These values are gathered from the members' own records, and the series may have further members that aren't given here. A pair of members is compared in the methods that have both. The methods disagree on it if two put it in opposite orders, each by more than any stated margin, and it's otherwise too close to tell if one is within that margin. Signs are counted likewise. A percentage is null where the mean size is within the margin. Agreement between methods doesn't show that they're right.", "quantities": [{"quantity": "the barrier from the lowest earlier minimum on the surface to the saddle, in eV", "methods_and_checks": ["Plane-wave PAW DFT on slabs in VASP 6.6.1, with no zero-point terms. A learned potential proposed the structures, r²SCAN+rVV10 converged them, and any other method is a single point on those. Where 17 saddles from the same search were set against experiments, mostly for small molecules on silicon and metals, r²SCAN+rVV10's energy from the gas was off by 0.38 eV on average (70% of their mean size), and too low in 16. Against seven measured activation energies of eliminations from silanes, halodisilanes and germanes in the gas, r²SCAN+rVV10 with zero-point terms was off by 0.18 eV on average (8%), and missed our mark on the changes between like reactions (0.28 eV off, or about 100% of their mean size). On those molecules ωB97M-V (7%) and CCSD(T) (5%) met our marks. The highest step of one atom's removal didn't predict the measured activation energies of eight whole etches of Si and SiO₂, and missed our mark. Three of those, all by halogens or their atoms, had a stage for which no path to a stable product was found, and the other five were off by 0.8 eV on average (about 80%). These checks, and any counts of repeated searches, are from calculations in our DFT code, another code. The quickest 26 of 28 steps that were searched afresh in both codes had the same sort of outcome, though in one a search found only a part of the path. Their r²SCAN+rVV10 barriers and other energies differed by a mean 0.018 eV (under 2%), and by at most 0.05 eV but for two reaction energies (0.13 and 0.28 eV), whose searches probably found different products. The other 2 weren't compared. RPBE has no dispersion term, so can put a state that dispersion binds, as it does a large adsorbed molecule, far too high. The methods' agreement is therefore also counted without it. A value “on a cluster” is a hybrid's on the slab, corrected to the named method on a cluster that is cut from it, and so isn't independent of that hybrid's."], "members": [{"member": "F", "r²SCAN+rVV10": 1.99, "HSE06-D3(BJ)": 2.23, "rev-vdW-DF2": 1.99, "RPBE": 2.12, "ωB97M-V on a cluster": 2.31}, {"member": "Cl", "r²SCAN+rVV10": 2.22, "HSE06-D3(BJ)": 2.39, "rev-vdW-DF2": 2.1, "RPBE": 2.3, "ωB97M-V on a cluster": 2.58}, {"member": "Br", "note": "Its own record lists a doubt. One of its states has no gap, and so no true spin state.", "r²SCAN+rVV10": 2.28, "HSE06-D3(BJ)": 2.68, "rev-vdW-DF2": 1.78, "RPBE": 1.56}], "agreement": {"margin": 0.03, "all methods but RPBE and ωB97M-V on a cluster": {"on_each_member's_sign": {"agree": 3, "disagree": 0}, "on_each_pair's_order": {"agree": 1, "disagree": 2}}, "all methods": {"on_each_member's_sign": {"agree": 3, "disagree": 0}, "on_each_pair's_order": {"agree": 1, "disagree": 2}}, "HSE06-D3(BJ) against r²SCAN+rVV10": {"on_each_member's_sign": {"agree": 3, "disagree": 0}, "on_each_pair's_order": {"agree": 3, "disagree": 0}, "mean_difference": 0.27, "mean_absolute_difference_as_percent_of_the_mean_size": 12.5, "mean_absolute_difference_in_changes_between_members_as_percent_of_their_mean_size": 79.3}, "rev-vdW-DF2 against r²SCAN+rVV10": {"on_each_member's_sign": {"agree": 3, "disagree": 0}, "on_each_pair's_order": {"agree": 1, "disagree": 2}, "mean_difference": -0.207, "mean_absolute_difference_as_percent_of_the_mean_size": 9.6, "mean_absolute_difference_in_changes_between_members_as_percent_of_their_mean_size": 172.4}, "RPBE against r²SCAN+rVV10": {"on_each_member's_sign": {"agree": 3, "disagree": 0}, "on_each_pair's_order": {"agree": 1, "disagree": 2}, "mean_difference": -0.17, "mean_absolute_difference_as_percent_of_the_mean_size": 14.3, "mean_absolute_difference_in_changes_between_members_as_percent_of_their_mean_size": 293.1}, "ωB97M-V on a cluster against r²SCAN+rVV10": {"on_each_member's_sign": {"agree": 2, "disagree": 0}, "on_each_pair's_order": {"agree": 1, "disagree": 0}, "mean_difference": 0.34, "mean_absolute_difference_as_percent_of_the_mean_size": 16.2, "mean_absolute_difference_in_changes_between_members_as_percent_of_their_mean_size": 17.4}}}, {"quantity": "the largest rise on the whole way from the reactants to the products, any desorption included, in eV", "methods_and_checks": ["Plane-wave PAW DFT on slabs in VASP 6.6.1, with no zero-point terms. A learned potential proposed the structures, r²SCAN+rVV10 converged them, and any other method is a single point on those. Where 17 saddles from the same search were set against experiments, mostly for small molecules on silicon and metals, r²SCAN+rVV10's energy from the gas was off by 0.38 eV on average (70% of their mean size), and too low in 16. Against seven measured activation energies of eliminations from silanes, halodisilanes and germanes in the gas, r²SCAN+rVV10 with zero-point terms was off by 0.18 eV on average (8%), and missed our mark on the changes between like reactions (0.28 eV off, or about 100% of their mean size). On those molecules ωB97M-V (7%) and CCSD(T) (5%) met our marks. The highest step of one atom's removal didn't predict the measured activation energies of eight whole etches of Si and SiO₂, and missed our mark. Three of those, all by halogens or their atoms, had a stage for which no path to a stable product was found, and the other five were off by 0.8 eV on average (about 80%). These checks, and any counts of repeated searches, are from calculations in our DFT code, another code. The quickest 26 of 28 steps that were searched afresh in both codes had the same sort of outcome, though in one a search found only a part of the path. Their r²SCAN+rVV10 barriers and other energies differed by a mean 0.018 eV (under 2%), and by at most 0.05 eV but for two reaction energies (0.13 and 0.28 eV), whose searches probably found different products. The other 2 weren't compared. RPBE has no dispersion term, so can put a state that dispersion binds, as it does a large adsorbed molecule, far too high. The methods' agreement is therefore also counted without it. A value “on a cluster” is a hybrid's on the slab, corrected to the named method on a cluster that is cut from it, and so isn't independent of that hybrid's."], "members": [{"member": "F", "r²SCAN+rVV10": 1.99, "HSE06-D3(BJ)": 2.23, "rev-vdW-DF2": 1.99, "RPBE": 2.12, "ωB97M-V on a cluster": 2.31}, {"member": "Cl", "r²SCAN+rVV10": 2.22, "HSE06-D3(BJ)": 2.39, "rev-vdW-DF2": 2.1, "RPBE": 2.34, "ωB97M-V on a cluster": 2.58}, {"member": "Br", "note": "Its own record lists a doubt. One of its states has no gap, and so no true spin state.", "r²SCAN+rVV10": 2.28, "HSE06-D3(BJ)": 2.68, "rev-vdW-DF2": 1.78, "RPBE": 1.63}], "agreement": {"margin": 0.03, "all methods but RPBE and ωB97M-V on a cluster": {"on_each_member's_sign": {"agree": 3, "disagree": 0}, "on_each_pair's_order": {"agree": 1, "disagree": 2}}, "all methods": {"on_each_member's_sign": {"agree": 3, "disagree": 0}, "on_each_pair's_order": {"agree": 1, "disagree": 2}}, "HSE06-D3(BJ) against r²SCAN+rVV10": {"on_each_member's_sign": {"agree": 3, "disagree": 0}, "on_each_pair's_order": {"agree": 3, "disagree": 0}, "mean_difference": 0.27, "mean_absolute_difference_as_percent_of_the_mean_size": 12.5, "mean_absolute_difference_in_changes_between_members_as_percent_of_their_mean_size": 79.3}, "rev-vdW-DF2 against r²SCAN+rVV10": {"on_each_member's_sign": {"agree": 3, "disagree": 0}, "on_each_pair's_order": {"agree": 1, "disagree": 2}, "mean_difference": -0.207, "mean_absolute_difference_as_percent_of_the_mean_size": 9.6, "mean_absolute_difference_in_changes_between_members_as_percent_of_their_mean_size": 172.4}, "RPBE against r²SCAN+rVV10": {"on_each_member's_sign": {"agree": 3, "disagree": 0}, "on_each_pair's_order": {"agree": 1, "disagree": 2}, "mean_difference": -0.133, "mean_absolute_difference_as_percent_of_the_mean_size": 13.9, "mean_absolute_difference_in_changes_between_members_as_percent_of_their_mean_size": 269.0}, "ωB97M-V on a cluster against r²SCAN+rVV10": {"on_each_member's_sign": {"agree": 2, "disagree": 0}, "on_each_pair's_order": {"agree": 1, "disagree": 0}, "mean_difference": 0.34, "mean_absolute_difference_as_percent_of_the_mean_size": 16.2, "mean_absolute_difference_in_changes_between_members_as_percent_of_their_mean_size": 17.4}}}, {"quantity": "the saddle's energy from the gas, in eV", "methods_and_checks": ["Plane-wave PAW DFT on slabs in VASP 6.6.1, with no zero-point terms. A learned potential proposed the structures, r²SCAN+rVV10 converged them, and any other method is a single point on those. Where 17 saddles from the same search were set against experiments, mostly for small molecules on silicon and metals, r²SCAN+rVV10's energy from the gas was off by 0.38 eV on average (70% of their mean size), and too low in 16. Against seven measured activation energies of eliminations from silanes, halodisilanes and germanes in the gas, r²SCAN+rVV10 with zero-point terms was off by 0.18 eV on average (8%), and missed our mark on the changes between like reactions (0.28 eV off, or about 100% of their mean size). On those molecules ωB97M-V (7%) and CCSD(T) (5%) met our marks. The highest step of one atom's removal didn't predict the measured activation energies of eight whole etches of Si and SiO₂, and missed our mark. Three of those, all by halogens or their atoms, had a stage for which no path to a stable product was found, and the other five were off by 0.8 eV on average (about 80%). These checks, and any counts of repeated searches, are from calculations in our DFT code, another code. The quickest 26 of 28 steps that were searched afresh in both codes had the same sort of outcome, though in one a search found only a part of the path. Their r²SCAN+rVV10 barriers and other energies differed by a mean 0.018 eV (under 2%), and by at most 0.05 eV but for two reaction energies (0.13 and 0.28 eV), whose searches probably found different products. The other 2 weren't compared. RPBE has no dispersion term, so can put a state that dispersion binds, as it does a large adsorbed molecule, far too high. The methods' agreement is therefore also counted without it. A value “on a cluster” is a hybrid's on the slab, corrected to the named method on a cluster that is cut from it, and so isn't independent of that hybrid's."], "members": [{"member": "F", "r²SCAN+rVV10": 1.6, "HSE06-D3(BJ)": 1.9, "rev-vdW-DF2": 1.65, "RPBE": 2.04, "ωB97M-V on a cluster": 1.99}, {"member": "Cl", "r²SCAN+rVV10": 1.98, "HSE06-D3(BJ)": 2.12, "rev-vdW-DF2": 1.85, "RPBE": 2.34, "ωB97M-V on a cluster": 2.34}, {"member": "Br", "note": "Its own record lists a doubt. One of its states has no gap, and so no true spin state.", "r²SCAN+rVV10": 2.03, "HSE06-D3(BJ)": 2.35, "rev-vdW-DF2": 1.51, "RPBE": 1.63}], "agreement": {"margin": 0.03, "all methods but RPBE and ωB97M-V on a cluster": {"on_each_member's_sign": {"agree": 3, "disagree": 0}, "on_each_pair's_order": {"agree": 1, "disagree": 2}}, "all methods": {"on_each_member's_sign": {"agree": 3, "disagree": 0}, "on_each_pair's_order": {"agree": 1, "disagree": 2}}, "HSE06-D3(BJ) against r²SCAN+rVV10": {"on_each_member's_sign": {"agree": 3, "disagree": 0}, "on_each_pair's_order": {"agree": 3, "disagree": 0}, "mean_difference": 0.253, "mean_absolute_difference_as_percent_of_the_mean_size": 13.5, "mean_absolute_difference_in_changes_between_members_as_percent_of_their_mean_size": 41.9}, "rev-vdW-DF2 against r²SCAN+rVV10": {"on_each_member's_sign": {"agree": 3, "disagree": 0}, "on_each_pair's_order": {"agree": 1, "disagree": 2}, "mean_difference": -0.2, "mean_absolute_difference_as_percent_of_the_mean_size": 12.5, "mean_absolute_difference_in_changes_between_members_as_percent_of_their_mean_size": 132.6}, "RPBE against r²SCAN+rVV10": {"on_each_member's_sign": {"agree": 3, "disagree": 0}, "on_each_pair's_order": {"agree": 1, "disagree": 2}, "mean_difference": 0.133, "mean_absolute_difference_as_percent_of_the_mean_size": 21.4, "mean_absolute_difference_in_changes_between_members_as_percent_of_their_mean_size": 195.3}, "ωB97M-V on a cluster against r²SCAN+rVV10": {"on_each_member's_sign": {"agree": 2, "disagree": 0}, "on_each_pair's_order": {"agree": 1, "disagree": 0}, "mean_difference": 0.375, "mean_absolute_difference_as_percent_of_the_mean_size": 20.9, "mean_absolute_difference_in_changes_between_members_as_percent_of_their_mean_size": 7.9}}}, {"quantity": "the adsorption energy, in eV", "methods_and_checks": ["Plane-wave PAW DFT on slabs in VASP 6.6.1, with no zero-point terms. A learned potential proposed the structures, r²SCAN+rVV10 converged them, and any other method is a single point on those. Where 17 saddles from the same search were set against experiments, mostly for small molecules on silicon and metals, r²SCAN+rVV10's energy from the gas was off by 0.38 eV on average (70% of their mean size), and too low in 16. Against seven measured activation energies of eliminations from silanes, halodisilanes and germanes in the gas, r²SCAN+rVV10 with zero-point terms was off by 0.18 eV on average (8%), and missed our mark on the changes between like reactions (0.28 eV off, or about 100% of their mean size). On those molecules ωB97M-V (7%) and CCSD(T) (5%) met our marks. The highest step of one atom's removal didn't predict the measured activation energies of eight whole etches of Si and SiO₂, and missed our mark. Three of those, all by halogens or their atoms, had a stage for which no path to a stable product was found, and the other five were off by 0.8 eV on average (about 80%). These checks, and any counts of repeated searches, are from calculations in our DFT code, another code. The quickest 26 of 28 steps that were searched afresh in both codes had the same sort of outcome, though in one a search found only a part of the path. Their r²SCAN+rVV10 barriers and other energies differed by a mean 0.018 eV (under 2%), and by at most 0.05 eV but for two reaction energies (0.13 and 0.28 eV), whose searches probably found different products. The other 2 weren't compared. RPBE has no dispersion term, so can put a state that dispersion binds, as it does a large adsorbed molecule, far too high. The methods' agreement is therefore also counted without it. A value “on a cluster” is a hybrid's on the slab, corrected to the named method on a cluster that is cut from it, and so isn't independent of that hybrid's."], "members": [{"member": "F", "r²SCAN+rVV10": -0.4, "HSE06-D3(BJ)": -0.32, "rev-vdW-DF2": -0.34, "RPBE": -0.08, "ωB97M-V on a cluster": -0.32}, {"member": "Cl", "r²SCAN+rVV10": -0.24, "HSE06-D3(BJ)": -0.27, "rev-vdW-DF2": -0.24, "RPBE": 0.04, "ωB97M-V on a cluster": -0.24}, {"member": "Br", "note": "Its own record lists a doubt. One of its states has no gap, and so no true spin state.", "r²SCAN+rVV10": -0.25, "HSE06-D3(BJ)": -0.32, "rev-vdW-DF2": -0.26, "RPBE": 0.07, "ωB97M-V on a cluster": -0.27}], "agreement": {"margin": 0.03, "all methods but RPBE and ωB97M-V on a cluster": {"on_each_member's_sign": {"agree": 3, "disagree": 0}, "on_each_pair's_order": {"agree": 1, "disagree": 0, "too_close_to_tell": 2}}, "all methods": {"on_each_member's_sign": {"agree": 1, "disagree": 2}, "on_each_pair's_order": {"agree": 1, "disagree": 0, "too_close_to_tell": 2}}, "HSE06-D3(BJ) against r²SCAN+rVV10": {"on_each_member's_sign": {"agree": 3, "disagree": 0}, "on_each_pair's_order": {"agree": 1, "disagree": 0, "too_close_to_tell": 2}, "mean_difference": -0.00667, "mean_absolute_difference_as_percent_of_the_mean_size": 20.2, "mean_absolute_difference_in_changes_between_members_as_percent_of_their_mean_size": 93.8}, "rev-vdW-DF2 against r²SCAN+rVV10": {"on_each_member's_sign": {"agree": 3, "disagree": 0}, "on_each_pair's_order": {"agree": 2, "disagree": 0, "too_close_to_tell": 1}, "mean_difference": 0.0167, "mean_absolute_difference_as_percent_of_the_mean_size": 7.9, "mean_absolute_difference_in_changes_between_members_as_percent_of_their_mean_size": 43.7}, "RPBE against r²SCAN+rVV10": {"on_each_member's_sign": {"agree": 1, "disagree": 2}, "on_each_pair's_order": {"agree": 2, "disagree": 0, "too_close_to_tell": 1}, "mean_difference": 0.307, "mean_absolute_difference_as_percent_of_the_mean_size": 103.4, "mean_absolute_difference_in_changes_between_members_as_percent_of_their_mean_size": 25.0}, "ωB97M-V on a cluster against r²SCAN+rVV10": {"on_each_member's_sign": {"agree": 3, "disagree": 0}, "on_each_pair's_order": {"agree": 2, "disagree": 0, "too_close_to_tell": 1}, "mean_difference": 0.02, "mean_absolute_difference_as_percent_of_the_mean_size": 11.2, "mean_absolute_difference_in_changes_between_members_as_percent_of_their_mean_size": 62.5}}}, {"quantity": "the reaction energy, in eV", "methods_and_checks": ["Plane-wave PAW DFT on slabs in VASP 6.6.1, with no zero-point terms. A learned potential proposed the structures, r²SCAN+rVV10 converged them, and any other method is a single point on those. Where 17 saddles from the same search were set against experiments, mostly for small molecules on silicon and metals, r²SCAN+rVV10's energy from the gas was off by 0.38 eV on average (70% of their mean size), and too low in 16. Against seven measured activation energies of eliminations from silanes, halodisilanes and germanes in the gas, r²SCAN+rVV10 with zero-point terms was off by 0.18 eV on average (8%), and missed our mark on the changes between like reactions (0.28 eV off, or about 100% of their mean size). On those molecules ωB97M-V (7%) and CCSD(T) (5%) met our marks. The highest step of one atom's removal didn't predict the measured activation energies of eight whole etches of Si and SiO₂, and missed our mark. Three of those, all by halogens or their atoms, had a stage for which no path to a stable product was found, and the other five were off by 0.8 eV on average (about 80%). These checks, and any counts of repeated searches, are from calculations in our DFT code, another code. The quickest 26 of 28 steps that were searched afresh in both codes had the same sort of outcome, though in one a search found only a part of the path. Their r²SCAN+rVV10 barriers and other energies differed by a mean 0.018 eV (under 2%), and by at most 0.05 eV but for two reaction energies (0.13 and 0.28 eV), whose searches probably found different products. The other 2 weren't compared. RPBE has no dispersion term, so can put a state that dispersion binds, as it does a large adsorbed molecule, far too high. The methods' agreement is therefore also counted without it. A value “on a cluster” is a hybrid's on the slab, corrected to the named method on a cluster that is cut from it, and so isn't independent of that hybrid's."], "members": [{"member": "F", "r²SCAN+rVV10": 0.52, "HSE06-D3(BJ)": 0.68, "rev-vdW-DF2": 0.65, "RPBE": 0.34, "ωB97M-V on a cluster": 0.56}, {"member": "Cl", "r²SCAN+rVV10": 0.4, "HSE06-D3(BJ)": 0.66, "rev-vdW-DF2": 0.51, "RPBE": -0.09, "ωB97M-V on a cluster": 0.53}, {"member": "Br", "note": "Its own record lists a doubt. One of its states has no gap, and so no true spin state.", "r²SCAN+rVV10": 0.3, "HSE06-D3(BJ)": 0.61, "rev-vdW-DF2": 0.41, "RPBE": -0.3, "ωB97M-V on a cluster": 0.5}], "agreement": {"margin": 0.03, "all methods but RPBE and ωB97M-V on a cluster": {"on_each_member's_sign": {"agree": 3, "disagree": 0}, "on_each_pair's_order": {"agree": 2, "disagree": 0, "too_close_to_tell": 1}}, "all methods": {"on_each_member's_sign": {"agree": 1, "disagree": 2}, "on_each_pair's_order": {"agree": 1, "disagree": 0, "too_close_to_tell": 2}}, "HSE06-D3(BJ) against r²SCAN+rVV10": {"on_each_member's_sign": {"agree": 3, "disagree": 0}, "on_each_pair's_order": {"agree": 2, "disagree": 0, "too_close_to_tell": 1}, "mean_difference": 0.243, "mean_absolute_difference_as_percent_of_the_mean_size": 59.8, "mean_absolute_difference_in_changes_between_members_as_percent_of_their_mean_size": 68.2}, "rev-vdW-DF2 against r²SCAN+rVV10": {"on_each_member's_sign": {"agree": 3, "disagree": 0}, "on_each_pair's_order": {"agree": 3, "disagree": 0}, "mean_difference": 0.117, "mean_absolute_difference_as_percent_of_the_mean_size": 28.7, "mean_absolute_difference_in_changes_between_members_as_percent_of_their_mean_size": 9.1}, "RPBE against r²SCAN+rVV10": {"on_each_member's_sign": {"agree": 1, "disagree": 2}, "on_each_pair's_order": {"agree": 3, "disagree": 0}, "mean_difference": -0.423, "mean_absolute_difference_as_percent_of_the_mean_size": 104.1, "mean_absolute_difference_in_changes_between_members_as_percent_of_their_mean_size": 190.9}, "ωB97M-V on a cluster against r²SCAN+rVV10": {"on_each_member's_sign": {"agree": 3, "disagree": 0}, "on_each_pair's_order": {"agree": 1, "disagree": 0, "too_close_to_tell": 2}, "mean_difference": 0.123, "mean_absolute_difference_as_percent_of_the_mean_size": 30.3, "mean_absolute_difference_in_changes_between_members_as_percent_of_their_mean_size": 72.7}}}]}